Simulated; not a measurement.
{"formula": "LaNi2Ga3", "space_group": "Cmcm", "property": "plasma frequency and Fermi velocity", "method": {"name": "r²SCAN", "program": "The DFT code and BoltzTraP2 26.3.1", "known_error": "In our tests on 28 metals, its plasma frequencies missed the measured ones by 13% in the median and were mostly too high, most of all in the magnets Fe and FeSn, at 1.7 and 2.6 times the measured."}, "notes": ["BoltzTraP2 interpolated the bands from 200 irreducible k-points. The sums over the Fermi surface are at 300 K, without spin–orbit coupling. The plasma frequency is Drude's, unscreened. All electrons are taken to have one mean free path λ, which isn't calculated. Correlations that make electrons heavier are left out."], "caution": "The crystal's structure or ground state is in some doubt; see the notes after the results.", "structure": {"cell": {"a": 10.028, "b": 7.786, "c": 5.113}, "sites": [["La", "4c", 0, 0.158, 0.25], ["Ni", "8e", 0.2972, 0, 0], ["Ga", "4c", 0, 0.564, 0.25], ["Ga", "8g", 0.1929, 0.7801, 0.25]], "relaxed_in": "r²SCAN", "starting_structure": "a calculated one from the Alexandria database"}, "values": {"plasma_frequency_eV": 3.2, "rms_fermi_velocity_1e5_m_per_s": 3.79, "resistivity_times_mean_free_path_1e-16_ohm_m2": 19.8, "lowest_plasma_frequency_eV": 2.98, "highest_plasma_frequency_eV": 3.53, "resistivity_times_mean_free_path_along_best_axis_1e-16_ohm_m2": 17.4, "resistivity_times_mean_free_path_along_worst_axis_1e-16_ohm_m2": 21.7}, "ground_state": {"method": "r²SCAN", "program": "dft", "energy_above_hull_meV_per_atom": 0, "magnetic_order": "none"}, "notes_on_the_results": {"notes": ["The plasma frequency is 3.53 eV along a, 3.07 along b and 2.98 along c, with a root mean square of 3.20. On their own k-mesh, these sums have 0.45 states per eV and atom at the Fermi level.", "The resistivity times λ is 17.4 × 10⁻¹⁶ Ω m² along a, 21.0 along b and 21.7 along c, with a harmonic mean of 19.8.", "The remaining notes are on the crystal's structure and ground state.", "Learned potentials relaxed some other structures of this formula and put them higher, and DFT didn't calculate them, so one may still be lower."]}, "run_times": {"this_property": ["r²SCAN single point with band energies, 3 runs (12 atoms, 216 k-points): from 10 s (bands at 75 k-points) to 22 s (bands at 320 k-points) on 16 vCPUs, summing to 49 s.", "BoltzTraP2, band interpolation and Boltzmann transport, 2 runs (12 atoms, 6 bands): 3 s (75 irreducible k-points) and 3 s (200 irreducible k-points) on 4 vCPUs (AMD EPYC).", "Together these used 13 vCPU-minutes."]}}